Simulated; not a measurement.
{"series": "Permittivity and gap: Ruddlesden–Popper Baₙ₊₁ZrₙO₃ₙ₊₁, as a (001) film at −2% biaxial strain", "what_changes": "n", "about": "These values are gathered from the members' own records, and the series may have further members that aren't given here. A pair of members is compared in the methods that have both. The methods disagree on it if two put it in opposite orders, each by more than any stated margin, and it's otherwise too close to tell if one is within that margin. Signs are counted likewise. A percentage is null where the mean size is within the margin. Agreement between methods doesn't show that they're right.", "quantities": [{"quantity": "1000 over the static permittivity normal to the film", "methods_and_checks": ["DFT in VASP at 0 K, in small ordered cells, from structures that the learned potential PET-MAD proposed. Each functional has its own relaxations. A ferroelectric cell's permittivity is that of one frozen domain. So a dopant or strain that makes it more polar can lower it here, and yet raise it at room temperature, by bringing the Curie point nearer. No such permittivity has a check against measurements. Of the checks against measurements that bear on such cells, r²SCAN+rVV10 passed 2 and missed 1, as the members' records say."], "members": [{"member": "1", "note": "Its own record lists a doubt.", "r²SCAN+rVV10": 44.5, "PBEsol": 40.7, "LDA": 44.5}, {"member": "2", "r²SCAN+rVV10": 37.9, "PBEsol": 36.7, "LDA": 40.0}, {"member": "3", "note": "Its own record lists a doubt.", "r²SCAN+rVV10": 32.8, "PBEsol": 31.8, "LDA": 34.5}, {"member": "∞, the perovskite", "r²SCAN+rVV10": 17.9, "PBEsol": 16.3, "LDA": 19.0}], "agreement": {"margin": 0.5, "all methods": {"on_each_member's_sign": {"agree": 4, "disagree": 0}, "on_each_pair's_order": {"agree": 6, "disagree": 0}}, "PBEsol against r²SCAN+rVV10": {"on_each_member's_sign": {"agree": 4, "disagree": 0}, "on_each_pair's_order": {"agree": 6, "disagree": 0}, "mean_difference": -1.9, "mean_absolute_difference_as_percent_of_the_mean_size": 5.7, "mean_absolute_difference_in_changes_between_members_as_percent_of_their_mean_size": 10.4}, "LDA against r²SCAN+rVV10": {"on_each_member's_sign": {"agree": 4, "disagree": 0}, "on_each_pair's_order": {"agree": 6, "disagree": 0}, "mean_difference": 1.23, "mean_absolute_difference_as_percent_of_the_mean_size": 3.7, "mean_absolute_difference_in_changes_between_members_as_percent_of_their_mean_size": 8.1}}}, {"quantity": "1000 over the mean static permittivity", "methods_and_checks": ["DFT in VASP at 0 K, in small ordered cells, from structures that the learned potential PET-MAD proposed. Each functional has its own relaxations. A ferroelectric cell's permittivity is that of one frozen domain. So a dopant or strain that makes it more polar can lower it here, and yet raise it at room temperature, by bringing the Curie point nearer. No such permittivity has a check against measurements. Of the checks against measurements that bear on such cells, r²SCAN+rVV10 passed 2 and missed 1, as the members' records say."], "members": [{"member": "1", "note": "Its own record lists a doubt.", "r²SCAN+rVV10": 36.4, "PBEsol": 30.1, "LDA": 31.9}, {"member": "2", "r²SCAN+rVV10": 33.5, "PBEsol": 28.4, "LDA": 30.4}, {"member": "3", "note": "Its own record lists a doubt.", "r²SCAN+rVV10": 31.8, "PBEsol": 27.8, "LDA": 29.9}, {"member": "∞, the perovskite", "r²SCAN+rVV10": 24.8, "PBEsol": 22.4, "LDA": 25.2}], "agreement": {"margin": 0.5, "all methods": {"on_each_member's_sign": {"agree": 4, "disagree": 0}, "on_each_pair's_order": {"agree": 5, "disagree": 0, "too_close_to_tell": 1}}, "PBEsol against r²SCAN+rVV10": {"on_each_member's_sign": {"agree": 4, "disagree": 0}, "on_each_pair's_order": {"agree": 6, "disagree": 0}, "mean_difference": -4.45, "mean_absolute_difference_as_percent_of_the_mean_size": 14.1, "mean_absolute_difference_in_changes_between_members_as_percent_of_their_mean_size": 35.1}, "LDA against r²SCAN+rVV10": {"on_each_member's_sign": {"agree": 4, "disagree": 0}, "on_each_pair's_order": {"agree": 5, "disagree": 0, "too_close_to_tell": 1}, "mean_difference": -2.28, "mean_absolute_difference_as_percent_of_the_mean_size": 7.8, "mean_absolute_difference_in_changes_between_members_as_percent_of_their_mean_size": 43.6}}}, {"quantity": "the permittivity between fields of ±1 MV/cm normal to the film", "methods_and_checks": ["DFT in VASP at 0 K, in small ordered cells, from structures that the learned potential PET-MAD proposed. Each functional has its own relaxations. For such cells it has no check against measurements."], "members": [{"member": "1", "note": "Its own record lists a doubt.", "r²SCAN+rVV10": 22.5, "PBEsol": 24.5, "LDA": 22.5}, {"member": "2", "r²SCAN+rVV10": 26.3, "PBEsol": 27.4, "LDA": 25.0}, {"member": "3", "note": "Its own record lists a doubt.", "r²SCAN+rVV10": 30.5, "PBEsol": 31.5, "LDA": 28.9}, {"member": "∞, the perovskite", "r²SCAN+rVV10": 55.1, "PBEsol": 60.3, "LDA": 52.4}], "agreement": {"margin": 1.6, "all methods": {"on_each_member's_sign": {"agree": 4, "disagree": 0}, "on_each_pair's_order": {"agree": 6, "disagree": 0}}, "PBEsol against r²SCAN+rVV10": {"on_each_member's_sign": {"agree": 4, "disagree": 0}, "on_each_pair's_order": {"agree": 6, "disagree": 0}, "mean_difference": 2.32, "mean_absolute_difference_as_percent_of_the_mean_size": 6.9, "mean_absolute_difference_in_changes_between_members_as_percent_of_their_mean_size": 13.2}, "LDA against r²SCAN+rVV10": {"on_each_member's_sign": {"agree": 4, "disagree": 0}, "on_each_pair's_order": {"agree": 6, "disagree": 0}, "mean_difference": -1.4, "mean_absolute_difference_as_percent_of_the_mean_size": 4.2, "mean_absolute_difference_in_changes_between_members_as_percent_of_their_mean_size": 8.2}}}, {"quantity": "the gap, in eV", "methods_and_checks": ["DFT in VASP at 0 K, in small ordered cells, from structures that the learned potential PET-MAD proposed. Each functional has its own relaxations, but for the hybrids and any G₀W₀, which are on the r²SCAN+rVV10 structures. Of the checks against measurements that bear on such cells, HSE06 passed 1 and missed none, as the members' records say."], "members": [{"member": "1", "note": "Its own record lists a doubt.", "r²SCAN+rVV10": 3.77, "PBEsol": 3.17, "LDA": 3.2, "HSE06": 4.8, "dielectric-dependent hybrid": 5.25}, {"member": "2", "r²SCAN+rVV10": 3.99, "PBEsol": 3.49, "LDA": 3.5, "HSE06": 5.01, "dielectric-dependent hybrid": 5.42}, {"member": "3", "note": "Its own record lists a doubt.", "r²SCAN+rVV10": 4.01, "PBEsol": 3.51, "LDA": 3.54, "HSE06": 5.03, "dielectric-dependent hybrid": 5.4}, {"member": "∞, the perovskite", "r²SCAN+rVV10": 3.82, "PBEsol": 3.3, "LDA": 3.32, "HSE06": 4.84, "dielectric-dependent hybrid": 5.15}], "agreement": {"margin": 0.02, "all methods": {"on_each_member's_sign": {"agree": 4, "disagree": 0}, "on_each_pair's_order": {"agree": 4, "disagree": 1, "too_close_to_tell": 1}}, "PBEsol against r²SCAN+rVV10": {"on_each_member's_sign": {"agree": 4, "disagree": 0}, "on_each_pair's_order": {"agree": 5, "disagree": 0, "too_close_to_tell": 1}, "mean_difference": -0.53, "mean_absolute_difference_as_percent_of_the_mean_size": 13.6, "mean_absolute_difference_in_changes_between_members_as_percent_of_their_mean_size": 36.0}, "LDA against r²SCAN+rVV10": {"on_each_member's_sign": {"agree": 4, "disagree": 0}, "on_each_pair's_order": {"agree": 5, "disagree": 0, "too_close_to_tell": 1}, "mean_difference": -0.507, "mean_absolute_difference_as_percent_of_the_mean_size": 13.0, "mean_absolute_difference_in_changes_between_members_as_percent_of_their_mean_size": 34.8}, "HSE06 against r²SCAN+rVV10": {"on_each_member's_sign": {"agree": 4, "disagree": 0}, "on_each_pair's_order": {"agree": 5, "disagree": 0, "too_close_to_tell": 1}, "mean_difference": 1.02, "mean_absolute_difference_as_percent_of_the_mean_size": 26.2, "mean_absolute_difference_in_changes_between_members_as_percent_of_their_mean_size": 3.4}, "dielectric-dependent hybrid against r²SCAN+rVV10": {"on_each_member's_sign": {"agree": 4, "disagree": 0}, "on_each_pair's_order": {"agree": 4, "disagree": 1, "too_close_to_tell": 1}, "mean_difference": 1.41, "mean_absolute_difference_as_percent_of_the_mean_size": 36.1, "mean_absolute_difference_in_changes_between_members_as_percent_of_their_mean_size": 55.1}}}]}